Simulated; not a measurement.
{"formula": "Sc2ZrNi9", "space_group": "P6_3/mmc", "property": "magnetocrystalline anisotropy and orbital moments", "method": {"name": "r²SCAN with spin–orbit coupling, in the projected form, by second variation, summed by tetrahedra, without the spins' canting", "program": "dft", "known_error": "On 20 ferromagnetic metals in our tests, given their measured structures and orders, it had the measured easy direction for 16 and the anisotropy constant within a factor of two for 10, but another order can reverse its sign. r²SCAN has no unique form for spins that can tilt. On 60 random magnets with small cells, in the DFT code but with smearing, older PAW data and coarser k-meshes, the spin–orbit part in its multicollinear form, which we trust less, differed from the projected form's by a median of 21%, and had the other sign for 6."}, "notes": ["The anisotropy is for 0 K, and includes the dipolar energy. We haven't tested the orbital moments against measurements.", "An element's sites are numbered as they come in the structure."], "caution": "Some of these results are doubtful; see the notes after them.", "values": {"anisotropy_constant_MJ_per_m3": 0.0042, "anisotropy_energy_meV_per_magnetic_atom": 0.0004, "easy_axis": "c", "direction_is_clear_of_the_k_point_error": false, "spin_magnetisation_T": 0.09, "orbital_moments_μB": {"spins along c": {"Sc": -0.002, "Zr": -0.003, "Ni1": 0.008, "Ni2": 0.006, "Ni3": 0.007, "Ni4": 0.012}, "spins along a": {"Sc": -0.002, "Zr": -0.003, "Ni1": 0.01, "Ni2": 0.011, "Ni3": 0.007, "Ni4": 0.013}}}, "structure": {"cell": {"a": 4.763, "c": 15.711}, "sites": [["Sc", "4f", "1/3", "2/3", 0.0412], ["Zr", "2c", "1/3", "2/3", 0.25], ["Ni", "2a", 0, 0, 0], ["Ni", "2b", 0, 0, 0.25], ["Ni", "2d", "1/3", "2/3", 0.75], ["Ni", "12k", 0.1676, 0.3352, 0.6245]], "relaxed_in": "r²SCAN", "starting_structure": "a calculated one from the Alexandria database"}, "ground_state": {"method": "r²SCAN", "program": "dft", "energy_above_hull_meV_per_atom": 14, "magnetic_order": "ferromagnetic", "kind_of_order_is_decided_in_this_method": false}, "notes_on_the_results": {"notes": ["Spin–orbit coupling is added to the collinear state by second variation. In r²SCAN the spin moments within atomic spheres are Sc −0.06, Zr −0.06, Ni1 0.20, Ni2 0.13, Ni3 0.13, Ni4 0.20 μB.", "The easy axis comes out as c. Spins at right angles to it, along a, cost 0.0004 meV per magnetic atom more, so K = 0.0042 MJ/m³, to within about 0.0083 from the k-points and how they are summed. K is too near its error, so which direction is easier isn't settled.", "In meV per magnetic atom, the energy along a less that along c is made of −0.0003 from spin–orbit coupling in second variation with smearing, +0.0007 from removing the smearing and +0.0000 from the dipolar fields between the atoms (without a sample's shape). Half the change in each element's spin–orbit energy is Sc −0.0001, Zr −0.0005, Ni +0.0001. That splits what two elements cause together equally between them, and would add up to the first part if second order were exact. Here the shares add up to −0.0005, which is far from it, so they are at best a rough guide to which element causes the anisotropy.", "Orbital moments are means over a site's atoms, projected on orthogonalised (Löwdin) atomic orbitals, in second variation, and positive where parallel to the atom's spin.", "The anisotropy field 2|K|/M would be 0.122 T and the hardness 0.85, but no field, magnetic hardness or energy product is given as a value, since K's sign isn't settled.", "The dipolar part is summed over the spin density of the run without spin–orbit coupling. It leaves out each atom's field on itself, taking an atom to be all the points that lie nearest to it.", "In its projected form, r²SCAN sees the spin density only along the direction that is being tested, so a tilt of the spins away from that direction has no exchange field. Symmetry lets the spins cant when they lie along some of these directions. The projected form leaves out the energy of that canting, which can exceed the whole anisotropy, and reverse its sign.", "By the DFT code's own check, second variation's spin–orbit part may be off even in sign, through terms of higher order in the coupling or too coarse a k-mesh.", "The finest k-mesh has 1,536 points. The directions' energies are summed on it by tetrahedra, which have no smearing but converge more slowly with the k-mesh. The density, the spin and orbital moments and the elements' shares have a Gaussian smearing of 0.1 eV. The PAW data and the cutoff, of 528 eV, are the defaults of the DFT code.", "The remaining notes are on the crystal's structure and ground state.", "The magnetic order is undecided, since the lowest states are too close to rank with confidence. DFT often gives a metal weak moments that the real one lacks, so this one's may not be real."]}, "run_times": {"this_property": ["r²SCAN single point (24 atoms, 192 k-points, spin-polarised): 97 s on 8 vCPUs (Intel Xeon).", "NumPy and SciPy, dipolar sum over the spin density: 16 s on 8 vCPUs (Intel Xeon).", "r²SCAN single point with force-theorem magnetic anisotropy, continued from the converged state (24 atoms, 192 k-points, 1,536-point k-mesh for the non-self-consistent bands, spin-polarised): 7.0 min on 8 vCPUs (Intel Xeon).", "Together these used 71 vCPU-minutes."]}}